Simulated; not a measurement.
{"formula": "C6H3FeN2O5", "space_group": "C2/c", "property": "magnetic ground state among collinear orders", "method": {"name": "r²SCAN+rVV10", "program": "dft", "known_error": "On insulators without a U in our tests, it told rightly whether a magnet has a net moment or is an antiferromagnet in 124 of 135, missed measured ordered moments by 0.4 μB on average, and gave an order to 9 of 22 that really have none. Its competing phases and elements may have used any of our builds. Put on one zero, their energies agreed within 0.13 meV per atom in nine of ten, but about one magnetic run in fifty ended in another state."}, "notes": ["The moments are spins alone, and a site's is that within a sphere whose radius is about 0.4 of its atom's shortest bond.", "A label such as Fe1 counts that element's sites, in the structure's order.", "Without a U, the gap in r²SCAN+rVV10 of a compound with moments on an open d shell can be several times too narrow."], "caution": "Some of these results are doubtful; see the notes after them.", "structure": {"cell": {"a": 7.868, "b": 9.233, "c": 18.781, "beta": 91.4}, "sites": [["Fe", "4c", 0.25, 0.25, 0], ["Fe", "4e", 0, 0.0241, 0.25], ["C", "8f", 0.0163, 0.2464, 0.8769], ["C", "8f", 0.0266, 0.4786, 0.8966], ["C", "8f", 0.0543, 0.0935, 0.8964], ["C", "8f", 0.0622, 0.3743, 0.4282], ["C", "8f", 0.0933, 0.3112, 0.6726], ["C", "8f", 0.2085, 0.252, 0.7275], ["O", "8f", 0.0185, 0.0092, 0.3537], ["O", "8f", 0.0833, 0.2926, 0.0685], ["O", "8f", 0.1228, 0.0728, 0.9562], ["O", "8f", 0.1803, 0.1684, 0.2436], ["O", "8f", 0.1942, 0.1211, 0.7464], ["N", "8f", 0.0889, 0.3517, 0.9187], ["N", "8f", 0.0836, 0.4571, 0.6584], ["H", "8f", 0.1271, 0.3931, 0.48], ["H", "8f", 0.1563, 0.3198, 0.3948], ["H", "8f", 0.1515, 0.5358, 0.685]], "relaxed_in": "r²SCAN+rVV10", "starting_structure": "a measured one from the Crystallography Open Database"}, "values": {"magnetic_order": "antiferromagnetic", "kind_of_order_is_decided_in_this_method": true, "net_moment_μB_per_formula_unit": 0.0, "site_moments_μB": {"Fe1": [3.8, -3.8], "Fe2": [3.9, -3.9], "O1": [0.08, -0.08], "O2": [0.15, -0.15], "O3": [0.03, -0.03], "O4": [0.06, -0.06], "O5": [0.04, -0.04], "N1": [0.04, -0.04]}, "list_of_orders": [{"order": "the ground state's order (spins opposed in none of the Fe1–Fe2 pairs at 5.54 Å, all at 5.64 Å and all of the Fe1–Fe1 pairs at 6.07 Å)", "energy_meV_per_magnetic_atom": -23}, {"order": "spins opposed in half of the Fe1–Fe2 pairs at 5.54 Å, half at 5.64 Å and all of the Fe1–Fe1 pairs at 6.07 Å", "energy_meV_per_magnetic_atom": -17.0}, {"order": "spins opposed in all of the Fe1–Fe2 pairs at 5.54 Å, all at 5.64 Å and none of the Fe1–Fe1 pairs at 6.07 Å", "energy_meV_per_magnetic_atom": -16.2}, {"order": "parallel spins", "energy_meV_per_magnetic_atom": 0}]}, "ground_state": {"method": "r²SCAN+rVV10", "program": "dft", "energy_above_hull_meV_per_atom": 195}, "notes_on_the_results": {"notes": ["By their coarse meshes of k-points, the list's energies can be several meV off.", "Its volume ends 7% smaller and its cell's a ends 7% shorter than in the measured structure from which it began.", "An atom of Fe has a shortest bond of 1.90 Å, against 2.07 in the starting structure.", "Spins are parallel out to 5.54 Å, and opposed in all of the Fe1–Fe2 pairs at 5.64 Å and in all of the Fe1–Fe1 pairs at 6.07 Å. The spins form alternating (101) layers, 3.6 Å apart.", "This is the lowest state found from 12 collinear starts. The list's distances and energies, per Fe, are from rougher runs with fewer k-points, on the structure relaxed from parallel spins. With the full k-points, and relaxed only where that promised a gain, this state lies 23 meV per Fe below parallel spins. Relaxing this order promised next to no gain, so its structure is the one to which the parallel start relaxed. The list leaves out further states, from −11.1 up."]}}